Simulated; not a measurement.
{"step": "Ru(dmbd)(CO)3* → Ru(CH3C(CH)C(CH2)CH3)(CO)3* + H*", "covered_by": "CO*, 10 in the cell, or 5.9 a nm²", "abbreviations": {"dmbd": "2,3-dimethylbutadiene, C6H10"}, "face": "Ru(10-15)", "about": "Part of a network of reactions for the thermal atomic layer deposition of Ru on itself. The slab was cut from the crystal at rev-vdW-DF2's lattice (a = 2.711, c = 4.276 Å), and is 7.2 Å thick, with its lowest 50% of atoms held. It has narrow (0001) terraces, between steps of both close-packed sorts. In rev-vdW-DF2's tests of this slab with Cl, CO and an adatom, a finer k-mesh than the energies' moved an energy of adsorption by up to 0.01 eV (0.6%), a wider cell (where the site was the same) by 0.01 eV (0.6%), and more held layers by 0.13 eV (7.0%), where the percentages are of those energies' mean size.", "method": "Plane-wave PAW DFT in our DFT code. rev-vdW-DF2 made the structures and vibrations, from starts that learned potentials proposed, and r²SCAN+rVV10, optB88-vdW and RPBE are single points on those structures. optB88-vdW is close kin to rev-vdW-DF2, so their agreement shows little. RPBE has no dispersion, so it binds large fragments too weakly, to the slab and to each other. A star marks what is adsorbed. Energies are electronic, with no zero-point energy unless they say so. PET-MAD ran with D3 dispersion. The slab is Ru100, with its lowest 50 atoms held, in a cell of 1.69 nm² by 27.5 Å, with a dipole correction. Its k-mesh is 2×2 shifted for structures and 2×2 shifted for energies, which are extrapolated from a Gaussian smearing of 0.2 eV. Each energy had a search for lower electronic states. rev-vdW-DF2's also tested for a magnet, and the other methods have spin only where it found one. In a bond or a structure the slab's atoms are marked (s) and the layer's (l), and z is from the slab's highest atom under the layer alone. Atoms count as bonded within 1.22 times the sum of their covalent radii plus 0.1 Å, and hollows of different stacking aren't told apart. Wavenumbers are with the slab held still, so by the reduced mass the stretch of a bond to one of its atoms is too low, by up to about half where that atom is much the lighter. The layer is held still too, so the stretch of a heavy atom's bond to one of its light atoms can be several times too low. The layer's copies are spectators, and whatever the equation names is added to them. Every structure has that same count, which stay whole on the slab but are arranged anew, and its energy is taken against the layer alone, as its own search arranged it, which needn't be the lowest way. What is added can squeeze the spectators into the rest of a small cell, which can cost more than on a wide face at this coverage. Only a metal atom that is added, bare or in a complex, may bond to spectators, and not if one of its ligands is their like. Any other bond to one counts as another species, and so as another step. Whether such a layer would form, or last at a process's temperature, isn't tested here. Each reactant and product is at its lowest found, in a cell of its own with the whole layer. But Ru(dmbd)(CO)3* was sought by landing the free molecule, so a lower form may lie behind a barrier. A path may pass through such a form, and the values still count from the given one.", "the_layer_alone_in_rev-vdW-DF2": {"copies_by_their_bonds": {"C to 2 Ru": 10}}, "search": "The learned potential PET-MAD began 18 scans and 40 guesses with the bonds half made, tried tops in 160 further arrangements of the spectators, and refined the lowest. A further search put DFT's top on the clean face among the spectators. Another search began from a low pose of Ru(dmbd)(CO)3* that DFT had relaxed. DFT tried only the lowest few paths, and a lower one may exist. Moves between sites, of the spectators too, are taken to be faster than the step.", "known_errors": ["Against 15 barriers of small molecules on Ru, Rh, Ir and NiAl, derived from measurements (three are those of functionals that match molecular beams, one of them RPBE), the mean absolute error was 0.41 eV (46% of the mean size) in rev-vdW-DF2, 0.50 (55%) in r²SCAN+rVV10, 0.35 (39%) in optB88-vdW and 0.16 (18%) in RPBE. On average rev-vdW-DF2 put the 7 from the gas 0.56 eV (77%) too low, the 5 splittings on the surface 0.29 eV (31%) too low and the 3 recombinations 0.28 eV (22%) too high. In rev-vdW-DF2, 29 differences between them of over 0.2 eV (0.87 on average) were 58% off, and 86% had the right sign. So rev-vdW-DF2 missed our pass mark (0.2 eV and 25%, with differences under 50% off and 85% right in sign). RPBE met it. Trends between faces are barely tested. No measured case had a halogen, a precursor or a large ligand, or was on Mo or a silicide.", "In all 26 whole reactions that were checked against tabulated enthalpies (of metal halides, carbonyls and RuO₄), all four methods put the way from the gaseous precursor to the film too far uphill, by a mean 1.6 to 1.9 eV a molecule (47% to 57% of the mean size). Their spread doesn't show this error, and how it's shared among the steps is unknown.", "That check is of clean faces. Among spectators only two values were checked, water's binding among O on Ru and CO's barrier to burning among O on Rh (with 0.44 of a layer, against the measured 0.5), and the mean absolute error was 0.18 eV (20% of the mean size) in rev-vdW-DF2, 0.33 (37%) in r²SCAN+rVV10, 0.18 (21%) in optB88-vdW and 0.27 (30%) in RPBE. These are too few for a pass.", "A lower arrangement may exist. A fragment that is no step's reactant has seldom had such a start.", "Of 161 random states and tops on covered faces, a search twice as long from another seed found one lower by over 0.1 eV for 29 (18%), by 1.12 eV at most, and only a higher one for 25. It found one for 1 of the 2 that had none.", "In 14 random cases with no spin in the narrower cells, VASP's r²SCAN+rVV10 gave the saddles' heights over their two ends within 0.008 eV of this program's on average (1.0% of their mean size), and 0.04 eV at worst."], "outcome": "The top is a saddle that was converged on DFT's forces, with a negative curvature along its mode. DFT relaxations from its two sides gave the structures before and after it. Those could stop at 0.05 eV/Å, so either may be a shelf and no true minimum.", "top_above_the_reactants_eV": {"covered": {"rev-vdW-DF2": 0.72, "r²SCAN+rVV10": 0.79, "optB88-vdW": 0.74, "RPBE": 0.71, "range": "0.08 eV, 11% of their mean size (0.07 eV without RPBE)"}, "clean": {"rev-vdW-DF2": 0.59, "r²SCAN+rVV10": 0.62, "optB88-vdW": 0.63, "RPBE": 0.6}}, "top_above_the_free_molecule_eV": {"covered": {"rev-vdW-DF2": -3.64, "r²SCAN+rVV10": -4.41, "optB88-vdW": -3.52, "RPBE": 0.41, "range": "4.82 eV, 161% of their mean size (0.89 eV without RPBE)", "signs": "differ, but only by RPBE's"}, "clean": {"rev-vdW-DF2": -4.25, "r²SCAN+rVV10": -4.98, "optB88-vdW": -4.04, "RPBE": -1.29}}, "rise_of_the_top_from_the_clean_face_eV": {"rev-vdW-DF2": 0.62, "r²SCAN+rVV10": 0.57, "optB88-vdW": 0.52, "RPBE": 1.7, "range": "1.18 eV, 138% of their mean size (0.10 eV without RPBE)", "signs": "agree"}, "rates": {"about": "By transition-state theory, at kT/h over the highest in free energy of the top and the two sides, with no tunnelling, diffusion or count of equivalent paths. Where two fragments meet, a constant is per site, and is to be multiplied by both coverages. The adsorbate's atoms vibrate harmonically on a rigid slab, with imaginary modes and those under 50 cm⁻¹ raised to that, which understates the entropy of what is loosely bound. They leave out the layer's own vibrations and the entropy of its arrangements. The products apart have no energy here, so no rise to them is counted.", "°C": [200, 300, 400], "forward": {"rev-vdW-DF2_zero_point_change_to_the_top_eV": -0.16, "rev-vdW-DF2_prefactor_over_the_top_at_300_°C_per_s": "1.8e+13", "log10_rate_constant_per_s": {"rev-vdW-DF2": [7.1, 8.3, 9.1], "r²SCAN+rVV10": [6.4, 7.7, 8.6], "optB88-vdW": [6.9, 8.1, 8.9], "RPBE": [7.2, 8.4, 9.2], "range": [0.8, 0.7, 0.6], "range_without_RPBE": [0.7, 0.6, 0.5]}}, "from_the_gas": {"about": "Of an ideal gas that is trapped at every collision, and then either leaves or takes this step, on 15 sites a nm². It assumes a free way to where the path begins, which may be a ready hole in the layer, so the real chance may be orders of magnitude lower.", "collisions_per_site_and_s_at_10_Pa": [4900.0, 4500.0, 4100.0], "log10_chance_per_collision_if_the_way_in_is_free": {"rev-vdW-DF2": [0.0, 0.0, 0.0], "r²SCAN+rVV10": [0.0, 0.0, 0.0], "optB88-vdW": [0.0, 0.0, 0.0], "RPBE": [-10.2, -9.6, -9.2], "range": [10.2, 9.6, 9.2], "range_without_RPBE": [0.0, 0.0, 0.0]}}}, "in_rev-vdW-DF2": {"apart": {"Ru(dmbd)(CO)3*": "Ru to 5 Ru; C to 2 Ru (×2); C to 1 Ru (×2); O to 1 Ru (×2)", "H*": "H to 3 Ru"}, "along_the_path": {"before": {"eV_against_the_top_on_the_structures_mesh": -0.68, "parting_C2–H3_Å": 1.13, "bonded": "Ru to 5 Ru; C to 2 Ru; C to 1 Ru (×2); O to 1 Ru (×2); C to 3 Ru"}, "top": {"eV_against_the_top_on_the_structures_mesh": 0.0, "parting_C2–H3_Å": 1.83, "bonded": "Ru to 5 Ru; C to 2 Ru; H to 1 Ru; C to 1 Ru (×2); O to 1 Ru (×2); C to 3 Ru"}, "after": {"eV_against_the_top_on_the_structures_mesh": -0.26, "parting_C2–H3_Å": 2.68, "bonded": "Ru to 5 Ru; C to 2 Ru; H to 2 Ru; C to 1 Ru (×2); O to 1 Ru (×2); C to 3 Ru"}}, "at_the_top": {"bonds_to_the_slab_Å": {"Ru1–Ru(s)": [2.68, 2.75, 2.77, 2.86, 2.96], "C2–Ru(s)": [2.02, 2.15], "H3–Ru(s)": [1.64], "C5–Ru(s)": [2.22], "C18–Ru(s)": [1.99], "O19–Ru(s)": [2.3], "C22–Ru(s)": [2.24, 2.31, 2.4], "O23–Ru(s)": [2.19]}, "own_bonds_Å": {"C2–C5": 1.44, "C5–C6": 1.51, "C5–C10": 1.44, "Ru1–C11": 2.26, "C10–C11": 1.44, "C10–C14": 1.5, "Ru1–C18": 2.07, "C18–O19": 1.22, "Ru1–C20": 1.9, "C20–O21": 1.15, "Ru1–C22": 2.0, "C22–O23": 1.23}, "bader_charge_e": -0.87, "bader_charges_e": {"Ru1": 0.53, "C2": -0.27, "C5": -0.08, "C6": 0.03, "C10": -0.03, "C11": -0.12, "C14": 0.02, "C18": 0.57, "O19": -1.09, "C20": 0.95, "O21": -1.08, "C22": 0.46, "O23": -1.07}, "work_function_eV": {"the_layer_alone": 6.59, "with_it": 5.77}, "wavenumbers_cm-1": "505i 55 82 87 90 116 123 134 140 145 161 170 184 206 215 247 276 305 324 334 349 367 382 404 428 430 442 461 469 473 476 493 559 570 638 729 784 825 905 954 961 977 987 1020 1084 1169 1220 1316 1341 1347 1354 1403 1408 1426 1446 1459 1490 1551 1872 1993 2897 2923 2944 3007 3008 3015 3043 3057 3089", "to_the_nearest_spectators_Å": ["H9–O(l) 2.50", "H3–C(l) 2.58", "H15–O(l) 2.61"], "structure_Å": "Ru1 0.00 0.00 0.80; C2 3.10 -1.89 1.39; H3 4.61 -2.93 1.37; H4 2.28 -2.47 1.82; C5 3.47 -0.61 1.95; C6 4.90 -0.21 2.20; H7 5.19 -0.46 3.24; H8 5.59 -0.76 1.54; H9 5.08 0.86 2.06; C10 2.40 0.19 2.51; C11 1.08 -0.33 2.76; H12 0.99 -1.41 2.89; H13 0.54 0.24 3.52; C14 2.72 1.55 3.05; H15 3.45 2.10 2.45; H16 3.16 1.42 4.05; H17 1.81 2.16 3.17; C18 0.04 2.06 1.02; O19 -0.43 3.03 1.59; C20 -1.48 0.25 1.96; O21 -2.27 0.56 2.74; C22 0.05 -1.97 0.51; O23 0.11 -3.05 1.11; Ru(s) -0.53 0.98 -1.64; Ru(s) 0.76 -1.45 -1.54; Ru(s) -1.81 -1.29 -0.84; Ru(s) 1.54 2.01 -0.27; Ru(s) 2.77 -0.42 -0.15; Ru(s) 4.02 -2.80 -0.16; Ru(s) 0.15 4.37 -0.20; Ru(s) -0.53 -3.73 -0.87; O(l) 7.16 2.17 2.55; C(l) 7.15 -3.03 0.91; O(l) 3.03 4.65 2.11"}}, "doubts": ["The barrier to getting through the layer from the gas has no estimate here, and may be what limits this step.", "Some of these results are doubtful; see the notes after them."], "notes_on_the_results": {"doubts": ["On PET-MAD 18 of 112 starts of Ru(dmbd)(CO)3* on the clean face broke up, so it may split as it lands. Its state is only the lowest that stayed whole."]}, "run_times": ["a search for a fragment's layers with the learned potential PET-MAD (170 atoms): 7,143 s on 16 vCPUs (AMD EPYC).", "anneals by molecular dynamics, and relaxations with a learned potential, and not DFT (120 atoms): 60 s on one shared H100.", "relaxations with a learned potential, and not DFT (120 atoms): 2 s on one shared H100.", "rev-vdW-DF2 relaxation of a slab in our DFT code, 4 runs (120 atoms): 551 to 918 s each on 16 vCPUs (AMD EPYC, Intel Xeon).", "rev-vdW-DF2 single point on a slab in our DFT code, with a search for lower electronic states, 4 runs (120 to 143 atoms): 62 to 1,564 s each on 16 vCPUs (AMD EPYC, Intel Xeon).", "a search for a fragment's poses with the learned potential PET-MAD (123 atoms): 3,363 s on 16 vCPUs (Intel Xeon).", "a search for a step's saddles with the learned potential PET-MAD, 4 runs (123 to 143 atoms): 809 to 5,142 s each on 16 vCPUs (Intel Xeon).", "a search for a fragment's poses among spectators with the learned potential PET-MAD (143 atoms): 1,599 s on 16 vCPUs (AMD EPYC).", "rev-vdW-DF2 search for a saddle and its ends in our DFT code, with the learned potential PET-MAD choosing the steps, 2 runs (143 atoms): 3,851 to 4,027 s each on 16 vCPUs (AMD EPYC, Intel Xeon).", "r²SCAN+rVV10 single point on a slab in our DFT code, with a search for lower electronic states, 2 runs (120 to 143 atoms): 522 to 530 s each on 16 vCPUs (Intel Xeon).", "optB88-vdW single point on a slab in our DFT code, with a search for lower electronic states, 2 runs (120 to 143 atoms): 140 to 261 s each on 16 vCPUs (Intel Xeon).", "RPBE single point on a slab in our DFT code, with a search for lower electronic states, 2 runs (120 to 143 atoms): 62 to 72 s each on 16 vCPUs (AMD EPYC, Intel Xeon).", "rev-vdW-DF2 force constants of an adsorbate by finite differences in our DFT code, 4 runs (143 atoms): 1,449 to 3,665 s each on 16 vCPUs (AMD EPYC, Intel Xeon)."]}